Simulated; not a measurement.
{"formula": "AgBF4", "space_group": "Cmcm", "property": "spin–orbit splittings at the band edges", "method": {"name": "r²SCAN with spin–orbit coupling", "program": "dft", "known_error": "In our tests on 11 semiconductors with no atom heavier than tellurium, r²SCAN's split-off energies were typically 5% under the measured ones (in Carrier and Wei, arXiv:cond-mat/0403409), while its gaps are usually too narrow, and its spin splittings have had only one test against measurement (Sakano et al., arXiv:1205.3005)."}, "notes": ["The bands, and so the gap, were made self-consistent with spin–orbit coupling, with no atom moved.", "The crystal has an inversion, which with time reversal keeps every level twofold, so no band's spins are split.", "Coordinates of k are in the reciprocal axes of the conventional cell.", "The remaining notes are on the crystal's structure and ground state.", "r²SCAN puts Cu's and Ag's filled d levels too high, so such a compound's gap is typically 1 to 2 eV too narrow, and can close."], "caution": "The crystal's structure or ground state is in some doubt; see the notes after the results.", "values": {"r²SCAN_gap_without_the_coupling_eV": 3.67, "r²SCAN_gap_with_the_coupling_eV": 3.55, "valence_top_at": "near k = (0.56, 0, 0.5)", "conduction_bottom_at": "Γ", "valence_spin_splitting_meV": 0, "valence_spin_splitting_coefficient_α_eV_Å": 0, "conduction_spin_splitting_meV": 0, "conduction_spin_splitting_coefficient_α_eV_Å": 0}, "structure": {"cell": {"a": 6.994, "b": 6.365, "c": 7.198}, "sites": [["Ag", "4c", 0, 0.1595, 0.25], ["B", "4c", 0, 0.6572, 0.25], ["F", "8f", 0, 0.2135, 0.5924], ["F", "8g", 0.1624, 0.5275, 0.25]], "relaxed_in": "r²SCAN", "starting_structure": "a calculated one from the Open Quantum Materials Database"}, "ground_state": {"method": "r²SCAN", "program": "dft", "energy_above_hull_meV_per_atom": 12, "magnetic_order": "none"}, "notes_on_the_results": {"notes": ["Without the coupling, neither edge is a threefold level that lies clear of the other bands, so no split-off energy is given.", "The remaining notes are on the crystal's structure and ground state.", "The crystal's relaxation moved far from the starting structure.", "The crystal lies 12 meV per atom above another structure of this formula, a measured one (COD 1509210) in space group Pnma."]}, "run_times": {"this_property": ["r²SCAN+SOC single point with band energies (12 atoms, 72 k-points, with a search for the band edges over many further k-points): 6 s on 16 vCPUs (AMD EPYC)."]}}